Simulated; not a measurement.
{"formula": "AmZn3As3", "space_group": "P6_3/mmc", "property": "band gap", "method": {"name": "HSE06, without phonons or spin–orbit coupling", "program": "dft", "known_error": "In our tests HSE06 closed several narrow gaps, of up to 0.3 eV, and an optical one of 0.75 eV. A zero can also be false where the real crystal has a lower symmetry."}, "notes": ["The run keeps the crystal's symmetry, so it could miss a gap that needs orbitals or charges to order.", "The remaining notes are on the crystal's structure and ground state.", "Nearly all the compounds of Am from which the hull is built are copies of like elements' compounds, so a missing competing phase is likelier than usual.", "A partly filled 5f shell has several states in r²SCAN, and a calculation can end in one that is up to 0.1 eV per atom above the lowest, with another gap and another ranking of the magnetic orders. In our tests, r²SCAN's volumes for metals with moments on americium ran from 4 to 15% too large. In our tests against measurement, r²SCAN bound trivalent americium too weakly, by about 0.8 eV for each Am atom, and tetravalent by 0.4. So it can make americium divalent where it really isn't.", "The ground state's moments on americium are the spins alone, without the orbital moments that spin–orbit coupling brings. In trivalent americium, the usual kind, the orbital moment cancels the spin, so americium may really have no moment.", "DFT can miss strong correlation in the 5f bands of americium, so the real states at the Fermi level may be quite different.", "r²SCAN can give a metal moments that are too large, or that the real one lacks, and can choose the wrong order."], "structure": {"cell": {"a": 4.144, "c": 20.403}, "sites": [["Am", "2a", 0, 0, 0], ["Zn", "2c", "1/3", "2/3", 0.25], ["Zn", "4f", "1/3", "2/3", 0.6272], ["As", "2d", "1/3", "2/3", 0.75], ["As", "4f", "1/3", "2/3", 0.0861]], "relaxed_in": "r²SCAN", "starting_structure": "a guess, made by putting other elements into another crystal's structure, with its cell estimated from like compounds, by learned potentials and a fit to DFT's volumes"}, "values": {"band_gap_eV": 0.0}, "ground_state": {"method": "r²SCAN", "program": "dft", "energy_above_hull_meV_per_atom": 12, "band_gap_eV": 0.0, "band_gap_with_spin_orbit_eV": 0.0, "magnetic_order": "antiferromagnetic"}, "notes_on_the_results": {"notes": ["The remaining notes are on the crystal's structure and ground state.", "Spin–orbit coupling takes the ground state's density of states at the Fermi level from 0.45 to 0.36 per eV per atom."]}, "run_times": {"this_property": ["HSE06 single point with band energies (14 atoms, 98 k-points, bands at 4 k-points, spin-polarised): 32 min on 16 vCPUs (Intel Xeon).", "HSE06 single point with band energies (14 atoms, 98 k-points, bands at 4 k-points, spin-polarised): 7.4 min on 32 vCPUs (Intel Xeon).", "PBEsol+U single point, 3 runs (14 atoms, 16 k-points, spin-polarised): 14 to 23 s each on 4 vCPUs (Intel Xeon), summing to 53 s.", "PBEsol+U search for the lowest filling of the orbitals (14 atoms, 16 k-points, spin-polarised, light settings): 14 s on 4 vCPUs (Intel Xeon).", "Together these used 13 vCPU-hours."]}}